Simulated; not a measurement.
{"molecule": "TaCl2(NMe2)", "what": "How dichloro(dimethylamido)tantalum ionises, takes up an electron and breaks into ions, in the gas", "formula": "C2H6Cl2NTa", "ligands": {"NMe2": "dimethylamido"}, "about": "Each species is calculated as one molecule in vacuum, in its lowest form found. Molecules are chosen to fill series, and some have never been made.", "series": ["The ions of MCl2(NMe2), in the gas", "The ions of TaCl2X, in the gas", "The ions of TaClₙ(NMe2), in the gas", "The ions of TaCl₃₋ₙ(NMe2)ₙ, in the gas", "Ions by the loss of Cl from MCl2(NMe2), in the gas", "Ions by the loss of Cl from TaCl2X, in the gas", "Ions by the loss of Cl from TaClₙ(NMe2), in the gas", "Ions by the loss of NMe2 from MCl2(NMe2), in the gas", "Ions by the loss of X from TaCl2X, in the gas", "Ions by the loss of NMe2 from TaClₙ(NMe2), in the gas"], "method": {"program": "PySCF 2.15.1, with density fitting. Our own code converges most of its orbitals, by direct minimisation, moves the atoms, and does some of its sums in a faster order.", "structures": "Relaxed in ωB97X-D3(BJ) and def2-TZVP (def2-SVP on C and H past 12 atoms), with core potentials beyond Kr, and with diffuse s and p functions for an anion. Differences of its forces gave the harmonic vibrations. Hirshfeld's charges and spins rest on spherical, spin-restricted Hartree–Fock atoms in their ground configurations, with fractional fillings.", "search": "A neutral's shapes, conformers and spins were searched with the learned potential OrbMol-v2, and then with DFT. Each ion was relaxed in its likely spins, first in def2-SVP, from the neutral's structure, from forms that the potential proposed and, with up to 8 atoms, from stretched and bent ones. NMe2⁺ also started with a hydrogen moved on to the radical's N, O or S. An ion is given in the lowest form that any start reached, even if its bonds changed. Other isomers weren't searched for, and may lie lower.", "energies": "Differences of single points on those structures, with all electrons and scalar relativity (X2C), in x2c-TZVPPall with diffuse s, p and d functions (on H, x2c-TZVPall with a diffuse s). Each electronic state is the lowest found in ωB97X-D3(BJ), and the other methods start from it. Open shells are unrestricted, and so is a singlet where that was found to lower it. The main method is ωB97M-V, whose VV10 term is added after convergence, and B2GP-PLYP is a double hybrid. Each species has the spin that is lowest in ωB97M-V, unless all three other functionals put another lower. PBE0, and r²SCAN more so, tend to spread a hole or an extra electron too widely, which makes such ions too stable. An anion counts only if it holds its electron, in ωB97M-V and at its own structure, since the energy of one that doesn't depends on the basis.", "CCSD(T)": "On BHandHLYP's determinant of the same state, in x2c-QZVPPall with diffuse s to f functions (on H, x2c-TZVPPall with diffuse s and p). The empty orbitals are cut to the natural ones with fillings over about 10⁻⁴, and MP2 adds the rest. The valence is correlated, with the outer core of groups 1 to 12 and the filled d shell of groups 13 and 14. It isn't extrapolated to a complete basis.", "shared_terms": "Every method's value includes the same spin–orbit shift, from two-component X2C with Boettger's screening, in a split-valence basis, with 30% exact and 70% non-collinear Slater exchange, whose spin part is scaled where a transition metal's spin would otherwise change. In tests that scaling itself lowered a state by up to 0.14 eV (2% of an ionisation energy), and which states had it isn't recorded. The shift can also miss much of a degenerate level's lowering, which matters most in small radicals of heavy metals. Adiabatic values and thresholds are for 0 K, with the same unscaled zero-point energies. Vertical ones have none. An affinity is positive where the anion lies below the neutral.", "neutrals_whose_search_was_refined_in_PBE0-D3(BJ)_in_dft": ["TaCl2", "NMe2"]}, "checks_against_measurements": ["On 24 measured vertical ionisation energies of transition metals' compounds (d⁰ and d¹⁰ halides and oxides, metallocenes and two carbonyls), ωB97M-V is off by a mean of 0.22 eV (2.3%), which passes the limit of 5% that was set beforehand, as do its trends. It had no case like this one, so this counts as unchecked.", "On 23 measured adiabatic ionisation energies of transition metals' compounds (small oxides, carbonyls, Cp compounds and three monofluorides), ωB97M-V is off by a mean of 0.22 eV (2.9%), which passes the limit of 5% that was set beforehand, as do its trends. It had no case like this one, so this counts as unchecked.", "On 36 measured adiabatic electron affinities of transition metals' compounds (mostly oxides and carbonyls, with only two halides), ωB97M-V is off by a mean of 0.20 eV (9.8%), which passes the limit of 12% that was set beforehand, as do its trends. It had no case like this one, so this counts as unchecked.", "On 14 measured vertical detachment energies (two thirds of them of metal halides' closed-shell anions), ωB97M-V is off by a mean of 0.13 eV (2.7%), but that is too few to judge. It gave no value for 1 more. Its mean signed error is -2.0%, and its largest is 0.22 eV. Its differences between related molecules are 17% off, and 5 of the 5 that are clearly not zero have the right sign. The other methods' mean errors are PBE0-D3(BJ) 11.1% on 14, r²SCAN-D4 15.0% on 14, B2GP-PLYP-D3(BJ) 5.4% on 14, CCSD(T) 1.2% on 14.", "On 16 measured thresholds of dissociative ionisation (of halomethanes, three hydrides and three carbonyls), ωB97M-V is off by a mean of 0.25 eV (2.1%), which passes the limit of 3% that was set beforehand, as do its trends. It had no case like this one, so this counts as unchecked.", "Vertical affinities and the other thresholds have no check of their own."], "check_of_the_search": "120 of these molecules, of up to 25 atoms, were drawn at random and calculated again from other starts, with twice the search. Of 63 main-group ones, 59 kept their ionisation energies and adiabatic affinity within 0.05 eV (about 0.5% of an ionisation energy), and in 1 a value changed by over 0.2 eV or only one search found the ion. Of 57 with a transition metal, 54 kept their ionisation energies and adiabatic affinity within 0.05 eV (about 0.5% of an ionisation energy), and in none a value changed by over 0.2 eV or only one search found the ion.", "check_in_a_second_code": "Psi4 1.11 repeated ωB97M-V's single points for 56 small molecules drawn at random, from its own first guess and with no search for the electronic state. Of 99 adiabatic ionisation energies and affinities, 88 agree within 0.02 eV (about 0.2% of an ionisation energy, or 1% of an affinity), and 9 differ by over 0.1 eV. In 8 of those Psi4's total energies are the higher, as they would be if it stopped in a higher state. The median difference is 0.3 meV. ", "doubts": ["Some of these results are doubtful; see the notes after them."], "ionisation": {"vertical_ionisation_energy": {"eV": {"ωB97M-V": 6.66, "PBE0-D3(BJ)": 6.48, "r²SCAN-D4": 6.44, "B2GP-PLYP-D3(BJ)": 6.45, "CCSD(T)": 6.54}, "agreement": "They agree on its sign, and span 0.22 eV (3% of ωB97M-V's).", "of_which_eV": {"spin–orbit": 0.1}}, "adiabatic_ionisation_energy": {"eV": {"ωB97M-V": 6.56, "PBE0-D3(BJ)": 6.39, "r²SCAN-D4": 6.36, "B2GP-PLYP-D3(BJ)": 6.36, "CCSD(T)": 6.48}, "agreement": "They agree on its sign, and span 0.20 eV (3% of ωB97M-V's).", "of_which_eV": {"zero-point": 0.02, "spin–orbit": 0.09}}, "the_ion's_relaxation_from_the_neutral's_structure_in_ωB97M-V_eV": -0.11, "the_orbital_that_is_emptied_in_ωB97M-V": {"percent_on": {"Ta 5d": 69, "Ta 6s": 26}, "rms_radius_Å": 1.6, "note": "One of the two states is a broken-symmetry singlet, which can make this orbital too local.", "without_that_electron_it_is_a": "doublet"}}, "attachment": {"vertical_electron_affinity": {"eV": {"ωB97M-V": 0.39, "PBE0-D3(BJ)": 0.44, "r²SCAN-D4": 0.35, "B2GP-PLYP-D3(BJ)": 0.49, "CCSD(T)": 0.53}, "agreement": "They agree on its sign, and span 0.18 eV (46% of ωB97M-V's).", "of_which_eV": {"spin–orbit": -0.05}}, "adiabatic_electron_affinity": {"eV": {"ωB97M-V": 0.83, "PBE0-D3(BJ)": 0.81, "r²SCAN-D4": 0.76, "B2GP-PLYP-D3(BJ)": 0.87, "CCSD(T)": 0.95}, "agreement": "They agree on its sign, and span 0.19 eV (23% of ωB97M-V's).", "of_which_eV": {"zero-point": 0.05, "spin–orbit": -0.05}}, "anion's_vertical_detachment_energy": {"eV": {"ωB97M-V": 1.09, "PBE0-D3(BJ)": 0.92, "r²SCAN-D4": 0.92, "B2GP-PLYP-D3(BJ)": 1.07, "CCSD(T)": 1.16}, "agreement": "They agree on its sign, and span 0.24 eV (22% of ωB97M-V's).", "of_which_eV": {"spin–orbit": 0.04}}, "the_ion's_relaxation_from_the_neutral's_structure_in_ωB97M-V_eV": -0.38, "the_extra_electron's_orbital_in_the_relaxed_anion_in_ωB97M-V": {"percent_on": {"Ta 5d": 53, "Ta 6s": 40, "beyond the free atoms' filled and partly filled shells": 5}, "rms_radius_Å": 2.0, "without_that_electron_it_is_a": "triplet"}}, "breaking": {"a_threshold_is": "The least energy that an electron has to bring, for two parts at rest in their lowest forms. An ion can appear later than that, since no barrier or rate of breaking is calculated, and attachment happens only at the molecule's resonances, which aren't calculated either. A negative threshold means that the step gives out energy. To break a bond into neutrals or an ion pair, an electron usually has to excite the molecule first, which can take several eV more than the energy given. Only the breaks that are listed were calculated, and another, such as one within a ligand or the loss of H2 or HX, may need less.", "breaks": [{"parts": [{"species": "TaCl(NMe2)", "name": "chloro(dimethylamido)tantalum", "spins": {"TaCl(NMe2)": "doublet", "TaCl(NMe2)⁺": "triplet", "TaCl(NMe2)⁻": "triplet"}, "in_ωB97M-V_eV": {"adiabatic ionisation energy": 6.73, "adiabatic electron affinity": 0.71}}, {"species": "Cl", "name": "chlorine atom", "spins": {"Cl": "doublet", "Cl⁺": "triplet", "Cl⁻": "singlet"}, "in_ωB97M-V_eV": {"adiabatic ionisation energy": 12.99, "adiabatic electron affinity": 3.59}}], "thresholds": [{"bond dissociation energy at 0 K": "TaCl2(NMe2) → TaCl(NMe2) + Cl", "eV": {"ωB97M-V": 4.84, "PBE0-D3(BJ)": 4.85, "r²SCAN-D4": 4.92, "B2GP-PLYP-D3(BJ)": 4.93, "CCSD(T)": 4.81}, "agreement": "They agree on its sign, and span 0.12 eV (2% of ωB97M-V's).", "of_which_eV": {"zero-point": -0.05, "spin–orbit": -0.15}}, {"dissociative ionisation": "e⁻ + TaCl2(NMe2) → TaCl(NMe2)⁺ + Cl + 2 e⁻", "eV": {"ωB97M-V": 11.56, "PBE0-D3(BJ)": 11.35, "r²SCAN-D4": 11.42, "B2GP-PLYP-D3(BJ)": 11.44, "CCSD(T)": 11.49}, "agreement": "They agree on its sign, and span 0.21 eV (2% of ωB97M-V's).", "of_which_eV": {"zero-point": -0.04, "spin–orbit": -0.07}, "dissociation_energy_of_TaCl2(NMe2)⁺_into_these_in_ωB97M-V_eV": 5.0}, {"dissociative ionisation": "e⁻ + TaCl2(NMe2) → TaCl(NMe2) + Cl⁺ + 2 e⁻", "eV": {"ωB97M-V": 17.82, "PBE0-D3(BJ)": 17.83, "r²SCAN-D4": 17.95, "B2GP-PLYP-D3(BJ)": 17.81, "CCSD(T)": 17.71}, "agreement": "They agree on its sign, and span 0.24 eV (1% of ωB97M-V's).", "of_which_eV": {"zero-point": -0.05, "spin–orbit": -0.12}, "dissociation_energy_of_TaCl2(NMe2)⁺_into_these_in_ωB97M-V_eV": 11.26}, {"dissociative attachment": "e⁻ + TaCl2(NMe2) → TaCl(NMe2)⁻ + Cl", "eV": {"ωB97M-V": 4.13, "PBE0-D3(BJ)": 4.22, "r²SCAN-D4": 4.46, "B2GP-PLYP-D3(BJ)": 4.21, "CCSD(T)": 4.04}, "agreement": "They agree on its sign, and span 0.42 eV (10% of ωB97M-V's).", "of_which_eV": {"zero-point": -0.08, "spin–orbit": 0.02}, "dissociation_energy_of_TaCl2(NMe2)⁻_into_these_in_ωB97M-V_eV": 4.96}, {"dissociative attachment": "e⁻ + TaCl2(NMe2) → TaCl(NMe2) + Cl⁻", "eV": {"ωB97M-V": 1.25, "PBE0-D3(BJ)": 1.33, "r²SCAN-D4": 1.35, "B2GP-PLYP-D3(BJ)": 1.42, "CCSD(T)": 1.28}, "agreement": "They agree on its sign, and span 0.17 eV (14% of ωB97M-V's).", "of_which_eV": {"zero-point": -0.05, "spin–orbit": -0.11}, "dissociation_energy_of_TaCl2(NMe2)⁻_into_these_in_ωB97M-V_eV": 2.08}, {"ion pair": "e⁻ + TaCl2(NMe2) → TaCl(NMe2)⁺ + Cl⁻ + e⁻", "eV": {"ωB97M-V": 7.97, "PBE0-D3(BJ)": 7.83, "r²SCAN-D4": 7.85, "B2GP-PLYP-D3(BJ)": 7.93, "CCSD(T)": 7.97}, "agreement": "They agree on its sign, and span 0.14 eV (2% of ωB97M-V's).", "of_which_eV": {"zero-point": -0.04, "spin–orbit": -0.03}}]}, {"parts": [{"species": "TaCl2", "name": "tantalum dichloride", "spins": {"TaCl2": "quartet", "TaCl2⁺": "triplet", "TaCl2⁻": "triplet"}, "in_ωB97M-V_eV": {"adiabatic ionisation energy": 7.72, "adiabatic electron affinity": 1.7}}, {"species": "NMe2", "name": "dimethylaminyl radical", "spins": {"NMe2": "doublet", "NMe2⁺": "singlet", "NMe2⁻": "singlet"}, "in_ωB97M-V_eV": {"adiabatic ionisation energy, to NMe2⁺ (rearranged)": 5.76, "adiabatic electron affinity": 0.47}, "notes": ["NMe2⁺ has 1 stretched or broken C–H bond (1.97 Å) and 1 new N–H contact at a bonding distance (1.02 Å).", "In the search's def2-SVP, the lowest form with the neutral's bonds is a triplet 3.2 eV higher, which may not be a minimum."]}], "thresholds": [{"bond dissociation energy at 0 K": "TaCl2(NMe2) → TaCl2 + NMe2", "eV": {"ωB97M-V": 4.1, "PBE0-D3(BJ)": 3.88, "r²SCAN-D4": 3.91, "B2GP-PLYP-D3(BJ)": 4.17, "CCSD(T)": 4.09}, "agreement": "They agree on its sign, and span 0.29 eV (7% of ωB97M-V's).", "of_which_eV": {"zero-point": -0.14, "spin–orbit": 0.14}}, {"dissociative ionisation": "e⁻ + TaCl2(NMe2) → TaCl2⁺ + NMe2 + 2 e⁻", "eV": {"ωB97M-V": 11.82, "PBE0-D3(BJ)": 11.64, "r²SCAN-D4": 11.61, "B2GP-PLYP-D3(BJ)": 11.88, "CCSD(T)": 11.92}, "agreement": "They agree on its sign, and span 0.31 eV (3% of ωB97M-V's).", "of_which_eV": {"zero-point": -0.13, "spin–orbit": 0.03}, "dissociation_energy_of_TaCl2(NMe2)⁺_into_these_in_ωB97M-V_eV": 5.26}, {"dissociative ionisation": "e⁻ + TaCl2(NMe2) → TaCl2 + NMe2⁺ (rearranged) + 2 e⁻", "eV": {"ωB97M-V": 9.86, "PBE0-D3(BJ)": 9.77, "r²SCAN-D4": 9.9, "B2GP-PLYP-D3(BJ)": 9.91, "CCSD(T)": 9.83}, "agreement": "They agree on its sign, and span 0.14 eV (1% of ωB97M-V's).", "of_which_eV": {"zero-point": 0.01, "spin–orbit": 0.14}, "dissociation_energy_of_TaCl2(NMe2)⁺_into_these_in_ωB97M-V_eV": 3.3}, {"dissociative attachment": "e⁻ + TaCl2(NMe2) → TaCl2⁻ + NMe2", "eV": {"ωB97M-V": 2.4, "PBE0-D3(BJ)": 2.54, "r²SCAN-D4": 2.71, "B2GP-PLYP-D3(BJ)": 2.61, "CCSD(T)": 2.48}, "agreement": "They agree on its sign, and span 0.31 eV (13% of ωB97M-V's).", "of_which_eV": {"zero-point": -0.14, "spin–orbit": 0.07}, "dissociation_energy_of_TaCl2(NMe2)⁻_into_these_in_ωB97M-V_eV": 3.23}, {"dissociative attachment": "e⁻ + TaCl2(NMe2) → TaCl2 + NMe2⁻", "eV": {"ωB97M-V": 3.64, "PBE0-D3(BJ)": 3.48, "r²SCAN-D4": 3.51, "B2GP-PLYP-D3(BJ)": 3.71, "CCSD(T)": 3.58}, "agreement": "They agree on its sign, and span 0.23 eV (6% of ωB97M-V's).", "of_which_eV": {"zero-point": -0.21, "spin–orbit": 0.14}, "dissociation_energy_of_TaCl2(NMe2)⁻_into_these_in_ωB97M-V_eV": 4.47}, {"ion pair": "e⁻ + TaCl2(NMe2) → TaCl2⁻ + NMe2⁺ (rearranged) + e⁻", "eV": {"ωB97M-V": 8.16, "PBE0-D3(BJ)": 8.42, "r²SCAN-D4": 8.7, "B2GP-PLYP-D3(BJ)": 8.34, "CCSD(T)": 8.21}, "agreement": "They agree on its sign, and span 0.54 eV (7% of ωB97M-V's).", "of_which_eV": {"zero-point": 0.01, "spin–orbit": 0.07}}]}], "notes": ["In ωB97M-V the lowest dissociative ionisation here is e⁻ + TaCl2(NMe2) → TaCl2 + NMe2⁺ (rearranged) + 2 e⁻, at 9.86 eV. It's the lowest in the other methods too.", "Of the thresholds given, the lowest whose ion keeps its own bonds is e⁻ + TaCl2(NMe2) → TaCl(NMe2)⁺ + Cl + 2 e⁻, at 11.56 eV.", "In ωB97M-V the lowest dissociative attachment here is e⁻ + TaCl2(NMe2) → TaCl(NMe2) + Cl⁻, at 1.25 eV. It's the lowest in the other methods too."]}, "structures": [{"species": "TaCl2(NMe2)", "spin": "singlet", "⟨S²⟩_in_ωB97M-V": 0.37, "spins_relaxed": ["singlet", "triplet"], "electronic_energies_of_other_low_spins_over_this_one_eV": {"triplet": {"ωB97M-V": 0.11, "PBE0-D3(BJ)": -0.02, "r²SCAN-D4": 0.05, "B2GP-PLYP-D3(BJ)": 0.09}}, "starts_relaxed": {"by the learned potential": 50, "by DFT": 2}, "in_ωB97X-D3(BJ)": {"parts": [{"part": "Ta", "count": 1, "Hirshfeld_charge_e": 0.35, "Hirshfeld_spin": 0.0}, {"part": "Cl", "count": 2, "distances_Å": {"Ta–Cl": 2.281}, "Hirshfeld_charge_e": -0.17, "Hirshfeld_spin": 0.0}, {"part": "NMe2", "count": 1, "distances_Å": {"Ta–N": 1.921}, "Hirshfeld_charge_e": -0.01, "Hirshfeld_spin": 0.0}], "angles_degrees": {"Cl–Ta–Cl": [125], "Cl–Ta–N": [117]}, "zero_point_energy_eV": 2.307, "atoms_Å": "Ta 0.000 0.000 0.000; Cl -1.824 0.247 -1.347; Cl 0.113 0.638 2.187; C 1.632 -1.231 -2.160; N 1.563 -0.811 -0.767; C 2.781 -1.061 -0.010; H 1.820 -2.308 -2.225; H 2.435 -0.699 -2.681; H 0.692 -1.017 -2.673; H 2.667 -0.725 1.023; H 3.626 -0.522 -0.453; H 3.011 -2.132 0.002"}}, {"species": "TaCl2(NMe2)⁺", "spin": "doublet", "⟨S²⟩_in_ωB97M-V": 0.76, "starts_relaxed": {"by the learned potential": 22, "by DFT": 2}, "in_ωB97X-D3(BJ)": {"parts": [{"part": "Ta", "count": 1, "Hirshfeld_charge_e": 0.8, "Hirshfeld_spin": 1.0}, {"part": "Cl", "count": 2, "distances_Å": {"Ta–Cl": 2.231}, "Hirshfeld_charge_e": -0.01, "Hirshfeld_spin": 0.01}, {"part": "NMe2", "count": 1, "distances_Å": {"Ta–N": 1.884}, "Hirshfeld_charge_e": 0.23, "Hirshfeld_spin": -0.02}], "angles_degrees": {"Cl–Ta–Cl": [125], "Cl–Ta–N": [117]}, "zero_point_energy_eV": 2.326, "atoms_Å": "Ta 0.000 0.000 0.000; Cl -1.770 0.271 -1.330; Cl 0.098 0.601 2.147; C 1.604 -1.243 -2.150; N 1.531 -0.805 -0.747; C 2.760 -1.056 0.025; H 1.793 -2.318 -2.184; H 2.416 -0.712 -2.652; H 0.669 -1.033 -2.673; H 2.650 -0.714 1.056; H 3.592 -0.521 -0.438; H 2.970 -2.128 0.030"}}, {"species": "TaCl2(NMe2)⁻", "spin": "doublet", "⟨S²⟩_in_ωB97M-V": 0.76, "spins_relaxed": ["doublet", "quartet"], "electronic_energies_of_other_low_spins_over_this_one_eV": {"quartet": {"ωB97M-V": 0.12, "PBE0-D3(BJ)": -0.09, "r²SCAN-D4": -0.03, "B2GP-PLYP-D3(BJ)": 0.2}}, "starts_relaxed": {"by the learned potential": 44, "by DFT": 4}, "in_ωB97X-D3(BJ)": {"parts": [{"part": "Ta", "count": 1, "Hirshfeld_charge_e": -0.01, "Hirshfeld_spin": 0.9}, {"part": "Cl", "count": 2, "distances_Å": {"Ta–Cl": 2.355}, "Hirshfeld_charge_e": -0.33, "Hirshfeld_spin": 0.01}, {"part": "NMe2", "count": 1, "distances_Å": {"Ta–N": 1.989}, "Hirshfeld_charge_e": -0.33, "Hirshfeld_spin": 0.07}], "angles_degrees": {"Cl–Ta–Cl": [148], "Cl–Ta–N": [106]}, "zero_point_energy_eV": 2.261, "atoms_Å": "Ta 0.000 0.000 0.000; Cl -1.772 -1.548 -0.101; Cl 0.729 2.154 0.611; C 1.930 -0.919 -2.169; N 1.583 -0.930 -0.765; C 2.518 -1.708 0.016; H 1.938 -1.937 -2.593; H 2.929 -0.483 -2.337; H 1.199 -0.324 -2.723; H 2.221 -1.692 1.067; H 3.543 -1.306 -0.060; H 2.551 -2.759 -0.317"}}], "notes_on_the_results": {"doubts": ["The methods disagree on the spin of TaCl2(NMe2): the triplet is lower in PBE0-D3(BJ), by up to 0.02 eV. The relaxed TaCl2(NMe2) is taken as the singlet in every method.", "In ωB97M-V, TaCl2(NMe2) is a mixture of spins (⟨S²⟩ is 0.37, against 0.00 for a pure singlet), and no energy is corrected for that.", "The methods disagree on the spin of TaCl2(NMe2)⁻: the quartet is lower in PBE0-D3(BJ) and r²SCAN-D4, by up to 0.09 eV. The relaxed TaCl2(NMe2)⁻ is taken as the doublet in every method.", "The methods disagree on the spin of TaCl(NMe2): the quartet is lower in PBE0-D3(BJ) and r²SCAN-D4, by up to 0.08 eV. The relaxed TaCl(NMe2) is taken as the doublet in every method.", "In ωB97M-V, TaCl(NMe2) is a mixture of spins (⟨S²⟩ is 0.94, against 0.75 for a pure doublet), and no energy is corrected for that.", "The singlet of TaCl(NMe2)⁺ lies too close to its triplet to be sure of its spin.", "The methods disagree on the spin of TaCl(NMe2)⁻: the singlet is lower in r²SCAN-D4, by up to 0.06 eV. The relaxed TaCl(NMe2)⁻ is taken as the triplet in every method.", "The methods disagree on the spin of TaCl2: the doublet is lower in ωB97M-V, by up to 0.03 eV. The relaxed TaCl2 is taken as the quartet in every method.", "The methods disagree on the spin of TaCl2⁻: the singlet is lower in r²SCAN-D4, by up to 0.10 eV. The relaxed TaCl2⁻ is taken as the triplet in every method."]}, "run_times": ["search over shapes, conformers and spins, with the learned potential OrbMol-v2, 2 runs (11 to 12 atoms): 35 to 48 s each on 4 vCPUs (AMD EPYC, Intel Xeon).", "ωB97X-D3(BJ) relaxations of a neutral species, with its vibrations, and its single points in four functionals and with spin–orbit coupling, and its ions at that structure, its Hartree–Fock orbitals and its dipole in small fields, in PySCF, 2 runs (11 to 12 atoms): 1,741 to 2,441 s each on 8 vCPUs (AMD EPYC, Intel Xeon).", "CCSD(T) in a quadruple-zeta basis, in PySCF, 12 runs (11 to 12 atoms): 1,216 to 8,046 s each on 16 vCPUs (AMD EPYC, Intel Xeon).", "search over the ions' shapes, conformers and spins, with the learned potential OrbMol-v2, 4 runs (3 to 12 atoms): 21 to 78 s each on 4 vCPUs (AMD EPYC).", "ωB97X-D3(BJ) relaxations of a cation, with its vibrations, and its single points in four functionals and with spin–orbit coupling, in PySCF, 2 runs (11 to 12 atoms): 1,277 to 1,491 s each on 8 vCPUs (AMD EPYC).", "ωB97X-D3(BJ) relaxations of an anion, with its vibrations, and its single points in four functionals and with spin–orbit coupling, in PySCF, 2 runs (11 to 12 atoms): 1,679 to 2,833 s each on 8 vCPUs (AMD EPYC).", "ωB97X-D3(BJ) relaxations of a neutral species, with its vibrations, and its single points in four functionals and with spin–orbit coupling, and its ions at that structure, its Hartree–Fock orbitals and its dipole in small fields, in PySCF, 3 runs (1 to 9 atoms): 20 to 495 s each on 4 vCPUs (AMD EPYC).", "CCSD(T) in a quadruple-zeta basis, in PySCF, 6 runs (1 to 9 atoms): 6 to 250 s each on 4 vCPUs (AMD EPYC, Intel Xeon).", "ωB97X-D3(BJ) relaxations of a cation, with its vibrations, and its single points in four functionals and with spin–orbit coupling, in PySCF, 3 runs (1 to 9 atoms): 14 to 596 s each on 4 vCPUs (AMD EPYC, Intel Xeon).", "ωB97X-D3(BJ) relaxations of an anion, with its vibrations, and its single points in four functionals and with spin–orbit coupling, in PySCF, 3 runs (1 to 9 atoms): 13 to 728 s each on 4 vCPUs (AMD EPYC).", "CCSD(T) in a quadruple-zeta basis, in PySCF, 6 runs (3 atoms): 155 to 447 s each on 8 vCPUs (AMD EPYC, Intel Xeon).", "a repeat of two charges' ωB97M-V single points, for the orbital between them, in PySCF, 2 runs (12 atoms): 185 to 191 s each on 8 vCPUs (AMD EPYC, Intel Xeon)."]}